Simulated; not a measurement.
{"film": "amorphous In–Ga–Zn oxide (In:Ga:Zn = 3:1:1)", "defect": "one added H", "method": "Plane-wave PAW DFT in VASP 6.6.1, with the potentials In_d, Ga_d_GW, Zn, O and H, at 450 eV, in a periodic amorphous cell of about 72 metal atoms, made self-consistent at the one k-point (¼, ¼, ¼). Each run begins with a rough one in PBEsol, which in a charged cell gives a BRMIX warning, as it starts from neutral atoms. Every run is a single point at a structure that r²SCAN relaxed in our DFT code, in a cell that a learned potential had quenched. A defect's structure is a minimum from a search about one site. It needn't be the lowest there, nor its charge the stable one. The cell has one defect for about 100 O, and a uniform background cancels any charge. Its O are matched to the perfect film's by the least movement, which also names any vacant site, and a distance from the defect is from the nearest of that site and its H. r²SCAN and LAK are meta-GGAs, and HSE06 is a screened hybrid. A quadrupole coupling, as NMR sees it, is C_Q = eQV_zz/h, where V_zz is the largest principal value in size of the electric field gradient at the nucleus, with the atoms at rest and no spin. η is that tensor's asymmetry, from 0 to 1, and near 1 the sign of C_Q means little. Q is 2.85783 for ²H, −25.58 for ¹⁷O, 772 for ¹¹⁵In, 107 for ⁷¹Ga and 122 for ⁶⁷Zn, in mb (Pyykkö, Mol. Phys. 116, 1328, 2018), the last good to 8%. The cores are frozen, so their polarisation is left out. The atoms described are any H, any hydroxyl's O, the nearest metal to any H on metal and, where electrons are trapped, the nearby metal or pair of metals whose spheres gain most s electrons in r²SCAN. Beside an H, those must also match the metals that hold the electrons in our DFT code. If that leaves no O or no metal, the most changed one is added, which is that within 4 Å whose 1s level the defect moves most, up or down. In, Ga and Zn count as bonded to O within 2.65, 2.35 and 2.5 Å, and to H within 2.45, 2.2 and 2.25, and H to O within 1.3.", "film's_making": "The film is modelled by 8 cubic, periodic and stoichiometric cells of 168 atoms, with no surface and no hydrogen of their own. A learned potential cooled each from a melt, at 10 K/ps from 1,900 to 700 K, at no pressure. r²SCAN relaxed the cells to zero pressure, though a cube keeps a shear stress of about 1 GPa, and aged them: it put a vacancy (neutral, and +2) or a proton at each O, or a hydride beside each metal atom, relaxed, undid that and relaxed again, and kept any form that was over 0.04 eV lower with no O–O or metal–metal bond. A wider search can still find lower ones. A sputtered or ALD film isn't made so, and its structure may differ.", "known_errors": "Against PySCF's r²SCAN with all electrons in 11 small molecules, the gradients at In, Ga and Zn were on average 10 to 12% too small with the usual potentials, and 2 to 4% with semicore ones, which free the next s and p shells. With either they were about 4% too small at O, and 3% too large at H. In four cells of amorphous InGaZnO₄, semicore potentials raised In's by 10%, Ga's by 9% and Zn's by 4%. No value here is corrected for that. In five defects' cells with the usual potentials, a cutoff of 600 eV or four k-points moved an element's in r²SCAN by under 1% on average. No larger cell was tried, and no second code has repeated a film.", "lab_check": "Against seven measured couplings of Zn, Ga and O in crystalline oxides and hydroxides, r²SCAN's median miss was 20%, which misses our bar of 15%, LAK's 20% and HSE06's 18%. r²SCAN's were 20 to 26% too small at three Ga, 43% at the one Zn, and up to 17% too large at three O. With semicore potentials, which we tried afterwards, its median miss was 18%. We found none at In or H, or in a film.", "series": "Quadrupole couplings: added H atoms in amorphous In–Ga–Zn oxide (In:Ga:Zn = 3:1:1)", "cell": {"name": "cell 6, site 158", "atoms_with_no_defect": "In42 Ga14 Zn14 O98", "side_Å": 13.04, "film's_density_g/cm³": 6.27}, "charge": "+1", "hydrogen_is": "a hydroxyl", "atoms_within_4_Å_of_the_defect_or_described_below,_by_their_numbers_in_this_cell,_xyz_in_Å": "H 168: 0.00 0.00 0.00; O 90: 0.99 0.10 -0.01; O 97: -1.74 -0.08 0.03; In 6: 1.41 0.92 -1.99; O 156: -0.23 -0.35 -2.58; Ga 48: -1.81 -1.58 1.13; In 39: 1.61 1.92 1.11; O 79: -0.34 -1.53 2.30; In 10: 2.20 -1.41 1.27; In 4: -2.02 -1.22 -1.83; O 144: -1.32 -2.68 -0.29; O 118: 1.84 0.31 2.48; In 17: -2.56 1.59 1.03; O 140: 1.43 2.83 -0.74; In 12: -0.16 0.46 3.28; O 158: 0.03 2.41 2.37; Zn 64: 0.40 -3.41 -0.74; O 129: -2.19 0.64 2.80; O 148: 3.01 -0.66 -1.94; O 122: 2.12 -3.04 -0.05; O 162: -2.12 3.06 -0.27; O 121: -0.04 2.30 -3.00", "nuclei": [{"nucleus": "²H of atom 168", "is": "a hydroxyl's H", "neighbours_(and_how_many_O_each_metal_has)": "nearest O at 0.998 and 1.75 Å; its O has In at 2.18 Å (6 O), In at 2.23 Å (5 O), In at 2.32 Å (5 O)", "C_Q_MHz": {"r²SCAN": 0.201, "LAK": 0.199, "HSE06": 0.201}, "η": {"r²SCAN": 0.04, "LAK": 0.04, "HSE06": 0.04}}, {"nucleus": "¹⁷O of atom 90", "is": "a hydroxyl's O", "neighbours_(and_how_many_O_each_metal_has)": "In at 2.18 Å (6 O), In at 2.23 Å (5 O), In at 2.32 Å (5 O); H at 0.998 Å", "from_the_defect_Å": 1.0, "in_the_perfect_film": "In at 2.06 Å (6 O), In at 2.07 Å (5 O), In at 2.14 Å (5 O)", "moved_from_there_Å": 0.25, "in_the_perfect_film_in_r²SCAN": {"C_Q_MHz": 3.72, "η": 0.98}, "C_Q_MHz": {"r²SCAN": -4.85, "LAK": -5.16, "HSE06": -4.83}, "η": {"r²SCAN": 0.62, "LAK": 0.56, "HSE06": 0.63}}, {"nucleus": "¹¹⁵In of atom 39", "is": "the most changed metal within 4 Å", "neighbours": "O at 2.07, 2.08, 2.10, 2.13 and 2.23 Å; nearest metal Zn at 3.05 Å", "from_the_defect_Å": 2.74, "in_the_perfect_film": "O at 2.07, 2.09, 2.10, 2.12 and 2.20 Å; nearest metal Zn at 3.06 Å", "moved_from_there_Å": 0.03, "in_the_perfect_film_in_r²SCAN": {"C_Q_MHz": 220, "η": 0.11}, "C_Q_MHz": {"r²SCAN": -231, "LAK": -228, "HSE06": -244}, "η": {"r²SCAN": 0.66, "LAK": 0.65, "HSE06": 0.65}}], "other_atoms_within_4_Å": {"columns": "the atom (and its neighbours), its distance from the defect in Å, C_Q in MHz in the perfect film in r²SCAN, the same here in r²SCAN, LAK and HSE06, and η here in r²SCAN", "rows": ["O 97 (In2Ga) 1.75 4.10 2.28 2.05 2.49 0.46", "In 6 (6 O) 2.60 -252 -180 -178 -188 0.72", "O 156 (In4) 2.62 -3.24 -3.29 -3.14 -3.42 0.65", "Ga 48 (4 O) 2.65 16.1 -12.8 -12.9 -13.5 0.88", "O 79 (InGa2) 2.78 3.38 2.94 2.77 3.04 0.33", "In 10 (5 O) 2.91 215 -189 -188 -198 0.70", "In 4 (6 O) 2.99 -95 127 126 134 0.50", "O 144 (In2GaZn) 3.00 -1.96 -2.11 -1.98 -2.18 0.43", "O 118 (In3Zn) 3.11 2.47 2.19 2.09 2.25 0.15", "In 17 (4 O) 3.18 -276 -296 -293 -313 0.95", "O 140 (In4) 3.26 2.66 2.40 2.18 2.59 0.56", "In 12 (5 O) 3.32 152 161 162 171 0.40", "O 158 (In2Ga) 3.39 2.63 2.33 2.20 2.41 0.59", "Zn 64 (4 O) 3.51 28.0 -26.3 -26.6 -27.5 0.95", "O 129 (In3) 3.61 5.47 5.55 5.13 5.77 0.21", "O 148 (In4) 3.64 -3.12 -3.32 -3.18 -3.50 0.43", "O 122 (In3Zn) 3.71 1.79 2.25 2.15 -2.31 0.92", "O 162 (In3) 3.73 4.62 -3.73 -3.46 -3.98 0.49", "O 121 (In3Zn) 3.78 2.20 2.40 2.25 2.51 0.42"]}, "run_times": ["r²SCAN ground state, with core levels and field gradients, in VASP, 2 runs (168 to 169 atoms): 889 to 1,279 s each on 16 vCPUs (Intel Xeon).", "LAK ground state, with core levels and field gradients, in VASP (169 atoms): 965 s on 16 vCPUs (AMD EPYC).", "HSE06 ground state, with core levels and field gradients, in VASP (169 atoms): 4,001 s on 16 vCPUs (Intel Xeon)."]}